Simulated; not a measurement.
{"formula": "Zr2V3Fe", "space_group": "R-3m", "property": "electric field gradients and quadrupole couplings", "method": {"name": "r²SCAN", "program": "dft", "known_error": "In our tests on 74 crystals, none a known magnet or with a U, 83 quadrupole couplings lay typically 10% from the measured ones, but small ones can be far off, and in four salts with nearly degenerate d orbitals Fe's Mössbauer splittings were mostly 1.6 to 3 times too large."}, "notes": ["The gradients are for atoms at rest. Vzz is the tensor's principal value of largest size. A coupling is the size of eQVzz/h, for the isotope's tabulated quadrupole moment Q (Stone, IAEA, INDC(NDS)-0833, 2021).", "The gradients are those of the magnetic state, whose order, uneven filling of the orbitals or slight distortion can give a site a gradient or an asymmetry that the structure's symmetry forbids. Where it makes a site's atoms differ, the largest is given. An NQR line leaves out the hyperfine field of that order, which would split it.", "The remaining notes are on the crystal's structure and ground state.", "r²SCAN puts the magnetic metals Cr, Fe and Co too low in energy beside many of their compounds, so one that has been made can seem unstable, most of all where that element is among its competing phases.", "r²SCAN can give a metal moments that are too large, or that the real one lacks, and can choose the wrong order."], "caution": "Some of these results are doubtful; see the notes after them.", "values": {"sites": {"Zr": {"Vzz_1e21_V_per_m2": 2.78, "asymmetry": 0.0, "isotope": "91Zr", "quadrupole_coupling_size_MHz": 11.8, "highest_NQR_line_MHz": 3.55}, "V": {"Vzz_1e21_V_per_m2": -1.58, "asymmetry": 0.51, "Vzz_axis": "at 37° to its shortest bond (to Fe)", "isotope": "51V", "quadrupole_coupling_size_MHz": 1.99, "highest_NQR_line_MHz": 0.415}, "Fe": {"Vzz_1e21_V_per_m2": -0.77, "asymmetry": 0.0}}}, "structure": {"cell": {"a": 5.263, "c": 12.099}, "sites": [["Zr", "6c", 0, 0, 0.3741], ["V", "9d", 0.5, 0, 0.5], ["Fe", "3a", 0, 0, 0]], "relaxed_in": "r²SCAN", "starting_structure": "a calculated one from the Materials Project"}, "ground_state": {"method": "r²SCAN", "program": "dft", "energy_above_hull_meV_per_atom": 3, "magnetic_order": "ferrimagnetic"}, "notes_on_the_results": {"notes": ["By Löwdin's projections, V's d orbitals hold 3.96 electrons, and dxy + dx²−y² − (dxz + dyz)/2 − dz² is −0.05, with z along the axis of Vzz. These counts move charge from anions to cations, so they compare only between sites with like neighbours, and to about 0.03 electron. A positive imbalance makes Vzz more positive, but uneven p orbitals, which aren't counted, often outweigh it.", "At Zr and Fe, a coarser mesh of k-points may change the gradient by up to a quarter, or by 0.04 × 10²¹ V/m² where it is small."]}, "run_times": {"this_property": ["r²SCAN single point with electric field gradients, 2 runs (6 atoms, spin-polarised): 50 s (13×13×13 k-mesh) and 88 s (16×16×16 k-mesh) on 16 vCPUs (AMD EPYC).", "r²SCAN single point (6 atoms, 1,024 k-points, spin-polarised): 72 s on 4 vCPUs (AMD EPYC).", "Together these used 42 vCPU-minutes."]}}